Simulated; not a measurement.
{"formula": "FePd6Zn5", "space_group": "C2/m", "property": "altermagnetism and spin splitting", "method": {"name": "r²SCAN", "program": "dft", "known_error": "Its classing of a given order agreed with a second analysis for all 137 antiferromagnets in our tests, so it is as sure as the calculated order and structure."}, "notes": ["In the calculated order, spins are parallel out to 4.42 Å, and opposed in all of the Fe–Fe pairs at 5.76 Å and in 3/4 at 7.27 Å. The real crystal's pattern can be another.", "The remaining notes are on the crystal's structure and ground state.", "r²SCAN puts the magnetic metals Cr, Fe and Co too low in energy beside many of their compounds, so one that has been made can seem unstable, most of all where that element is among its competing phases.", "r²SCAN can give a metal moments that are too large, or that the real one lacks, and can choose the wrong order."], "structure": {"cell": {"a": 13.353, "b": 5.757, "c": 4.424, "beta": 100.55}, "sites": [["Fe", "2a", 0, 0, 0], ["Pd", "4h", 0, 0.2496, 0.5], ["Pd", "8j", 0.1669, 0.2501, 0.1654], ["Zn", "2b", 0, 0.5, 0], ["Zn", "4i", 0.1647, 0, 0.6645], ["Zn", "4i", 0.333, 0, 0.3349]], "relaxed_in": "r²SCAN", "starting_structure": "a calculated one from the Alexandria database"}, "values": {"is_altermagnet": false, "largest_spin_moment_within_a_sphere_μB": 3.34}, "ground_state": {"method": "r²SCAN", "program": "dft", "energy_above_hull_meV_per_atom": 14, "magnetic_order": "antiferromagnetic"}, "notes_on_the_results": {"notes": ["It isn't an altermagnet, since a translation takes one spin's atoms to the other's, which makes the two spins' bands the same at every k-point. None of the orders that were searched is one."]}}